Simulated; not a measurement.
{"formula": "Nd3Cu4Sn4", "space_group": "Immm", "property": "relaxed structure and formation energy", "method": {"name": "r²SCAN", "program": "our DFT code", "known_error": "On compounds of trivalent lanthanides with 4f in the core in our tests, it missed measured volumes by 1.5% and five formation enthalpies by 0.1 eV per atom on average. Its competing phases and elements may have used one too. Put on one zero, their energies agreed within 0.13 meV per atom in nine of ten, but about one magnetic run in fifty ended in another state."}, "notes": ["A learned potential took the relaxation's first steps, and DFT finished it. No distortion of lower symmetry was looked for, except any that an order of spins or orbitals brings, so the crystal may be unstable against one.", "The values with spin–orbit coupling rest on a further run, with no atom moved. All the others leave it out. The coupling's change in the states at the Fermi level is from a coarse mesh of k-points, which in our tests left it up to 0.06 per eV per atom off.", "The hull is built from a list of measured and predicted phases of these elements, in the same method. Most of those were relaxed by a learned potential and then loosely by DFT, which in a few left the potential's cell as it was.", "The states at the Fermi level are averaged over about 0.1 eV.", "A label such as Nd1 counts that element's sites, in the structure's order.", "The formation energy is relative to double hcp Nd, fcc Cu and grey Sn.", "Nd is calculated as trivalent, with its 4f electrons held in the core, so their moment and levels are left out. Its PAW file is pslibrary's, regenerated with an added f projector that was set by agreement with VASP.", "Holding 4f in the core leaves false steps in formation energy from one lanthanide to the next. The energy above the hull mostly cancels these steps. r²SCAN puts grey tin, the reference for Sn, about 0.1 eV per atom too far below white tin, the metal (against the real difference in Mehl et al., arXiv:2010.07168). So a metal's formation energy can be about 0.1 eV too high for each Sn atom, as our fit to measured intermetallics also finds, with a wide scatter. That changes its energy above the hull only where elemental Sn is a competing phase. A frozen 4f shell overstates the lanthanides' contraction. In our r²SCAN tests against measured cells, insulators' volumes were typically 2% too large with Pr or Nd and 1 to 2% too small with Dy to Tm, against 0.5% too large with Y, La or Lu.", "Its values with spin–orbit coupling are our DFT code's without it, plus the changes that VASP finds in r²SCAN, since our DFT code can't add it with our PAW files that hold 4f electrons in the core."], "structure": {"cell": {"a": 4.563, "b": 7.005, "c": 15.002}, "sites": [["Nd", "2a", 0, 0, 0], ["Nd", "4j", 0.5, 0, 0.3661], ["Cu", "8l", 0, 0.3182, 0.3325], ["Sn", "4h", 0, 0.1998, 0.5], ["Sn", "4i", 0, 0, 0.2162]], "relaxed_in": "r²SCAN", "before_relaxation": {"source": "a calculated one from the Materials Project", "space_group": "Immm", "cell": {"a": 4.562, "b": 6.995, "c": 15.034}, "sites": [["Nd", "2a", 0, 0, 0], ["Nd", "4j", 0.5, 0, 0.366], ["Cu", "8l", 0, 0.3179, 0.3331], ["Sn", "4h", 0, 0.2, 0.5], ["Sn", "4i", 0, 0, 0.2165]]}}, "values": {"formation_energy_eV_per_atom": -0.584, "energy_above_hull_meV_per_atom": 0, "band_gap_eV": 0.0, "states_at_fermi_level_per_eV_per_atom": 0.21, "unenhanced_sommerfeld_coefficient_mJ_per_K2_per_mol_of_atoms": 0.48, "density_g_per_cm3": 8.05, "volume_Å3_per_atom": 21.8, "magnetic_order_without_4f_moments": "none", "formation_energy_with_spin_orbit_eV_per_atom": -0.582, "band_gap_with_spin_orbit_eV": 0.0, "states_at_fermi_level_with_spin_orbit_per_eV_per_atom": 0.21, "dimensions_of_bonding": 3, "is_polar": false, "nearest_neighbours_Å": {"Cu–Cu": 2.55, "Cu–Sn": 2.65, "Nd–Sn": 3.1}, "neighbours": {"Nd1": "6 Sn (4 at 3.10 and 2 at 3.24 Å)", "Nd2": "8 Sn (2 at 3.20, 4 at 3.35 and 2 at 3.71 Å), 6 Cu (4 at 3.23 and 2 at 3.24 Å) and 3 Nd (1 at 4.02 and 2 at 4.04 Å)", "Cu": "1 Cu at 2.55 Å, 4 Sn (1 at 2.65, 2 at 2.71 and 1 at 2.83 Å) and 3 Nd (2 at 3.23 and 1 at 3.24 Å)", "Sn1": "2 Cu at 2.65 Å, 1 Sn at 2.80 Å and 6 Nd (2 at 3.10 and 4 at 3.35 Å)", "Sn2": "6 Cu (4 at 2.71 and 2 at 2.83 Å) and 5 Nd (2 at 3.20, 1 at 3.24 and 2 at 3.71 Å)"}, "lowest_mixture_of_other_formulas": [{"formula": "NdCuSn", "space_group": "P6_3mc", "share_of_atoms": 0.545, "formation_energy_eV_per_atom": -0.656, "structure_is_from": "the Materials Project"}, {"formula": "NdCu2Sn2", "space_group": "P4/nmm", "share_of_atoms": 0.455, "formation_energy_eV_per_atom": -0.452, "structure_is_by_analogy": true}], "energy_above_that_mixture_meV_per_atom": -20}, "notes_on_the_results": {"notes": ["No other structure of this formula was found to lie lower.", "The relaxed crystal is itself among the listed phases, one from the Materials Project, and the Materials Project or the COD lists a sample in its space group.", "No lower state came from starting with parallel spins."]}, "run_times": {"relaxation_and_ground_state": ["Our DFT code, r²SCAN single point, 4 runs (11 atoms): from 11 s (135 k-points, light settings) to 18 s (135 k-points, spin-polarised, light settings) on 4 vCPUs (AMD EPYC), summing to 63 s.", "Our DFT code, r²SCAN single point (11 atoms, 432 k-points): 14 s on 16 vCPUs (AMD EPYC).", "Our DFT code, r²SCAN relaxation (11 atoms, 160 k-points, 6 steps): 12 s on 16 vCPUs (AMD EPYC).", "Our DFT code, r²SCAN single point with band energies (11 atoms, 192 k-points, bands at 175 k-points): 15 s on 16 vCPUs (AMD EPYC)."]}}